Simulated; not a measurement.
{"formula": "MoCoAs2", "space_group": "P6_3/mmc", "property": "magnetic moments under pressure", "method": {"name": "r²SCAN, from cells of slightly less and more volume with the shape and atoms relaxed, at 0 K", "program": "dft", "known_error": "In our tests of r²SCAN on three strongly magnetic metals, the net moment's fall with pressure was within 12% of the measured one in two of them, but three times too small in YFe₂, and in 29 crystals whose d ln m/d ln V was 1 or more, another meta-GGA found no magnetic order in half, and typically differed by a factor of two in the rest."}, "notes": ["The remaining notes are on the crystal's structure and ground state.", "r²SCAN puts the magnetic metals Cr, Fe and Co too low in energy beside many of their compounds, so one that has been made can seem unstable, most of all where that element is among its competing phases."], "caution": "The crystal's structure or ground state is in some doubt; see the notes after the results.", "values": {"log_moment_slope_with_log_volume": 17.0, "hydrostatic_bulk_modulus_GPa": 170}, "structure": {"cell": {"a": 3.445, "c": 11.556}, "sites": [["Mo", "2b", 0, 0, 0.25], ["Co", "2a", 0, 0, 0], ["As", "4f", "1/3", "2/3", 0.1099]], "relaxed_in": "r²SCAN", "starting_structure": "a calculated one from the Alexandria database"}, "ground_state": {"method": "r²SCAN", "program": "dft", "energy_above_hull_meV_per_atom": 11, "magnetic_order": "antiferromagnetic"}, "notes_on_the_results": {"notes": ["With 2% less and more volume (steps of 0.02 in ln V), and the shape and atoms relaxed, in the same magnetic order, the pressure changes by +3.62 and −3.16 GPa, which is a bulk modulus of 170 GPa. Each 1% of volume changes a by 0.37% and c by 0.26%.", "The integral of the spin density's size, which is 0.13 μB per atom, changes by −32.11% when squeezed and by +35.70% when stretched, so d ln m/d ln V is 16.95.", "The remaining notes are on the crystal's structure and ground state.", "DFT often gives a metal weak moments that the real one lacks, so this one's may not be real."]}, "run_times": {"this_property": ["r²SCAN relaxation in a fixed cell, 7 runs (16 atoms, 360 k-points, spin-polarised): from 28 s (2 steps) to 86 s (3 steps) on 16 vCPUs (AMD EPYC), summing to 7.1 min."]}}